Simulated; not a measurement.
{"material": "amorphous SiO₂/largely crystalline HfO₂ with an oxide layer of 50% Sm and 50% Sr", "family": "dipole layers between amorphous silica and largely crystalline hafnia", "design": {"dopant": "Sm", "codopant": "Sr", "share": 50}, "added_cations_1e14_per_cm2": {"Sm": 3.63, "Sr": 3.63}, "method": "Learned potentials made this structure. NEP89 quenched the two films, and PET-MAD relaxed them, and then, with every mass set to 25 u, melted the middle of the stack at 5000 K, held it at 3200 K for 4.5 ps, cooled it to 1400 K in 9 ps and then to 100 K, and relaxed it. r²SCAN in our DFT code at 500 eV (PAW, Γ point, dipole correction) then relaxed it for up to 12 steps, towards 0.12 eV/Å. Atoms tagged 0 stayed where the potentials put them, and those tagged 2 moved as one body. The undoped stacks' and crystalline oxides' values were calculated beforehand in our DFT code, with the same PAW files. A threshold shift is the vacuum step of a blank, which is the same stack with a layer of HfO₂, less this stack's. The learned potential is poor for open 4f shells, so it melted Y in place of Sm, and only the DFT relaxation tells the two apart. There Sm is trivalent, with its 4f electrons held in the core, so their levels are left out of the gap.", "check_against_measurements": "This method missed its check: for six elements, differences between mean shifts were 0.32 V off, where 0.25 was allowed and predicting no change gives 0.44. That supports a large change's direction, and not its size. The other quantities are unchecked. No measured shift was compared for Sm. Measured with Sr alone, in other stacks: the most negative of five caps of unknown dose (Kirsch et al., Applied Physics Letters, 2008), whose shifts were 0.25 to 0.6 V in size (Sivasubramani et al., VLSI Symposium 2007).", "limits": "There is no silicon channel, gate metal or fixed charge, and the layer was put at the interface by hand. The potentials have no explicit long-range electrostatics. PET-MAD's energies favour large dipoles more than r²SCAN's do, so it probably exaggerates differences between layers. The slab's free faces can set its gap. The melt's height is fixed by an assumed volume for each oxide, which the added thickness mostly repeats.", "note": "This is one small glass. Its step scatters from glass to glass by 0.6 to 1.2 V, depending on the layer, so only the mean of many is a prediction. A state's shares are as our DFT code divides it among the atoms, and another division would give other shares.", "caution": "Some of these results are doubtful; see the notes after them.", "zero_of_the_shifts": "The blank only adds HfO₂ to HfO₂, which should shift nothing, yet its vacuum step lies 0.26 ± 0.05 V from that of the stack with no layer, for an unknown cause. So the zero of these shifts is unsure by about that much, and those from the blank were mostly more negative than the measured ones.", "threshold_shift_of_all_cells_V": {"mean": -0.923, "standard_error": 0.067, "cells": 128, "mean_from_the_stack_with_no_layer": -0.659}, "r2SCAN": {"vacuum_step_hafnia_less_silica_eV": -1.574, "slab_gap_eV": 4.13, "highest_filled_state_shares": {"Si": 0.04, "O": 0.94, "Hf": 0.0, "Sm": 0.0, "Sr": 0.02}, "lowest_empty_state_shares": {"Si": 0.0, "O": 0.4, "Hf": 0.6, "Sm": 0.0, "Sr": 0.0}, "threshold_shift_V": -0.731, "largest_force_left_eV_per_angstrom": 0.523, "dopants": {"Sm": {"effective_coordination_number": 6.24, "oxygen_bond_angstrom": 2.389, "share_of_its_oxygens_on_Si": 0.57, "share_of_its_oxygens_on_Hf": 0.43}, "Sr": {"effective_coordination_number": 5.12, "oxygen_bond_angstrom": 2.535, "share_of_its_oxygens_on_Si": 0.75, "share_of_its_oxygens_on_Hf": 0.3}}, "Si_O_Si_bridges": 40, "oxygens_on_one_Si": 16, "O_O_bonds": 0}, "structure_from_the_learned_potentials": {"cell_angstrom": [10.5, 10.5, 29.0], "elements": "Si O Si Si Si O O Si O O Si O O O O O Si O Si O O O O Si O Si Si O O O O Si O O O Si Si Si O O O Si Si Si Si O Si O O O O O O Si O O Si O O O O O O O O O Si O O Si O O Hf Hf O O O O Hf O Hf O O O O O O O Hf O O O O Hf Hf O O O Hf Hf O O Hf Hf O O O Hf O O O O O O O Hf Hf O Hf O O O O O O O O Hf O Hf O Hf Hf O O Hf O Hf O Hf O Hf Hf O O Sm O Sm O O Sr O Sm O Sm O Sr O O O Sr Sr", "tags": "000101000001100001110101011000110100001110110110101011000011010011101011212221211122111211212222122122212211221122212211112211121211211221221111111111111111111111", "positions_angstrom": [[4.517, 4.554, 6.058], [3.075, 4.313, 6.751], [4.161, 9.939, 6.075], [6.062, 7.022, 10.812], [8.043, 7.101, 6.141], [4.374, 0.695, 10.064], [4.951, 3.144, 5.401], [3.866, 0.668, 8.556], [1.1, 3.578, 8.418], [8.564, 9.489, 8.506], [5.426, 1.963, 6.418], [8.445, 10.188, 11.131], [7.85, 3.13, 12.462], [9.339, 2.092, 8.146], [1.422, 2.11, 6.311], [8.844, 5.83, 5.544], [1.598, 0.598, 6.891], [0.031, 6.815, 12.41], [4.85, 5.112, 12.744], [7.39, 7.908, 10.481], [9.036, 8.365, 6.203], [3.588, 6.171, 12.598], [6.899, 2.22, 6.984], [10.345, 5.562, 13.406], [2.257, 0.732, 8.37], [3.518, 7.752, 12.174], [8.586, 8.957, 10.051], [7.51, 6.721, 7.638], [4.508, 1.939, 7.772], [8.569, 0.456, 6.249], [2.086, 8.088, 11.461], [0.472, 8.172, 11.655], [5.689, 4.797, 7.165], [2.38, 0.038, 17.57], [2.621, 10.382, 5.856], [6.006, 6.187, 7.937], [9.541, 4.578, 6.26], [8.461, 1.982, 6.765], [3.569, 8.711, 13.505], [4.814, 8.007, 11.218], [10.064, 8.287, 10.315], [9.264, 9.726, 7.039], [2.213, 1.465, 16.776], [1.33, 5.484, 15.945], [1.624, 3.633, 6.865], [1.879, 2.417, 18.136], [9.366, 0.128, 12.457], [5.227, 0.574, 5.603], [6.132, 5.861, 11.983], [0.638, 4.596, 6.0], [8.576, 0.24, 13.805], [5.017, 7.252, 7.216], [0.11, 9.487, 12.575], [4.78, 8.989, 14.69], [9.304, 4.631, 7.893], [4.519, 5.859, 5.067], [5.155, 7.275, 5.59], [0.322, 10.137, 7.084], [5.723, 6.134, 9.506], [5.808, 7.778, 14.568], [6.736, 7.377, 5.206], [2.962, 5.414, 16.04], [4.384, 8.617, 5.168], [4.37, 9.854, 7.714], [9.025, 5.834, 14.291], [9.573, 3.525, 10.316], [9.346, 3.052, 11.858], [8.979, 3.137, 5.743], [3.575, 2.172, 16.209], [10.008, 3.449, 8.778], [4.422, 3.61, 12.364], [10.287, 4.1, 12.699], [3.665, 2.867, 22.413], [1.895, 6.532, 19.811], [8.908, 1.456, 21.928], [3.667, 1.495, 23.887], [1.918, 3.985, 22.111], [1.184, 1.306, 15.571], [0.166, 2.87, 22.408], [7.113, 5.265, 19.686], [5.494, 1.285, 19.815], [8.854, 7.764, 18.305], [5.414, 1.456, 21.927], [3.663, 6.755, 23.858], [1.95, 5.008, 18.444], [0.128, 7.815, 20.22], [7.178, 2.554, 20.298], [1.92, 9.242, 22.099], [5.444, 6.458, 19.787], [5.479, 2.62, 18.251], [7.166, 4.316, 23.932], [0.581, 4.121, 16.44], [3.662, 4.313, 23.933], [0.169, 8.125, 22.379], [5.414, 5.463, 23.497], [8.914, 3.982, 22.116], [7.399, 9.142, 16.528], [3.672, 9.551, 23.917], [8.919, 0.2, 23.505], [0.031, 9.034, 18.448], [5.414, 3.983, 22.121], [0.168, 4.315, 23.926], [7.168, 8.122, 22.383], [3.675, 3.945, 18.628], [0.165, 6.755, 23.851], [5.411, 6.71, 21.905], [3.649, 2.635, 20.217], [8.876, 6.377, 19.803], [5.423, 9.24, 22.102], [1.918, 6.715, 21.901], [0.394, 0.036, 19.768], [1.933, 8.045, 18.354], [7.163, 1.497, 23.888], [0.17, 9.553, 23.917], [0.168, 1.496, 23.878], [8.831, 1.342, 19.805], [3.67, 8.123, 22.381], [7.163, 6.755, 23.86], [7.221, 4.123, 17.862], [3.7, 7.87, 20.191], [5.427, 10.431, 18.082], [8.906, 2.625, 18.205], [8.91, 6.711, 21.902], [7.172, 9.552, 23.922], [5.199, 5.116, 18.007], [3.736, 5.326, 20.095], [8.866, 10.387, 18.388], [1.917, 5.463, 23.49], [0.518, 6.837, 16.229], [7.163, 2.869, 22.414], [0.195, 2.584, 20.211], [7.152, 9.157, 18.484], [8.915, 5.463, 23.492], [9.036, 5.139, 18.093], [7.133, 7.802, 20.231], [5.421, 0.201, 23.506], [1.922, 1.459, 21.926], [0.118, 3.93, 18.484], [8.918, 9.24, 22.1], [1.921, 0.201, 23.503], [5.323, 4.972, 14.31], [1.959, 1.197, 19.869], [3.738, 9.085, 18.418], [3.648, 0.062, 19.89], [5.155, 0.053, 14.544], [5.574, 1.274, 16.326], [7.157, 5.558, 16.352], [4.989, 6.41, 16.113], [7.145, 2.806, 16.023], [7.086, 0.075, 20.03], [5.692, 1.515, 11.714], [10.029, 1.578, 12.031], [8.754, 7.419, 16.078], [10.223, 9.232, 16.488], [7.4, 4.323, 14.434], [1.215, 5.382, 14.253], [1.623, 8.986, 15.231], [0.124, 5.319, 20.037], [5.393, 7.777, 18.212], [3.931, 8.669, 16.114], [9.161, 0.857, 16.029], [2.529, 3.289, 14.183]]}, "structure_after_r2SCAN": {"cell_angstrom": [10.5, 10.5, 29.0], "elements": "Si O Si Si Si O O Si O O Si O O O O O Si O Si O O O O Si O Si Si O O O O Si O O O Si Si Si O O O Si Si Si Si O Si O O O O O O Si O O Si O O O O O O O O O Si O O Si O O Hf Hf O O O O Hf O Hf O O O O O O O Hf O O O O Hf Hf O O O Hf Hf O O Hf Hf O O O Hf O O O O O O O Hf Hf O Hf O O O O O O O O Hf O Hf O Hf Hf O O Hf O Hf O Hf O Hf Hf O O Sm O Sm O O Sr O Sm O Sm O Sr O O O Sr Sr", "tags": "000101000001100001110101011000110100001110110110101011000011010011101011212221211122111211212222122122212211221122212211112211121211211221221111111111111111111111", "positions_angstrom": [[4.517, 4.554, 6.058], [3.075, 4.313, 6.751], [4.161, 9.939, 6.075], [6.459, 7.076, 10.728], [8.043, 7.101, 6.141], [4.344, 0.703, 10.062], [4.951, 3.144, 5.401], [3.866, 0.668, 8.556], [1.1, 3.578, 8.418], [8.564, 9.489, 8.506], [5.426, 1.963, 6.418], [8.783, 10.131, 11.124], [7.852, 3.037, 12.379], [9.339, 2.092, 8.146], [1.422, 2.11, 6.311], [8.844, 5.83, 5.544], [1.598, 0.598, 6.891], [0.485, 6.811, 11.728], [5.061, 5.34, 12.576], [7.906, 7.747, 10.447], [9.036, 8.365, 6.203], [3.919, 6.484, 12.327], [6.899, 2.22, 6.984], [10.504, 5.912, 13.002], [2.257, 0.732, 8.37], [3.942, 8.05, 11.856], [8.916, 8.959, 9.986], [7.51, 6.721, 7.638], [4.508, 1.939, 7.772], [8.569, 0.456, 6.249], [2.559, 8.312, 11.039], [0.95, 8.294, 11.236], [5.689, 4.797, 7.165], [2.591, 0.579, 17.332], [2.621, 10.382, 5.856], [6.006, 6.187, 7.937], [9.541, 4.578, 6.26], [8.461, 1.982, 6.765], [3.964, 9.041, 13.156], [5.344, 8.224, 11.044], [10.501, 8.532, 9.941], [9.264, 9.726, 7.039], [2.53, 1.986, 16.498], [1.486, 6.071, 15.498], [1.624, 3.633, 6.865], [2.202, 3.012, 17.796], [9.765, 0.041, 12.383], [5.227, 0.574, 5.603], [6.49, 5.963, 11.944], [0.638, 4.596, 6.0], [9.192, -0.206, 13.826], [5.017, 7.252, 7.216], [0.607, 9.542, 12.273], [5.18, 9.524, 14.261], [9.304, 4.631, 7.893], [4.519, 5.859, 5.067], [5.155, 7.275, 5.59], [0.322, 10.137, 7.084], [5.873, 6.156, 9.525], [6.313, 8.381, 14.298], [6.736, 7.377, 5.206], [3.108, 6.012, 15.638], [4.384, 8.617, 5.168], [4.37, 9.854, 7.714], [9.243, 6.602, 13.742], [9.666, 3.492, 10.335], [9.368, 3.07, 11.872], [8.979, 3.137, 5.743], [3.924, 2.54, 15.896], [10.008, 3.449, 8.778], [4.57, 3.88, 12.165], [10.039, 4.33, 12.718], [3.938, 3.491, 22.093], [2.154, 7.118, 19.49], [9.181, 2.08, 21.608], [3.94, 2.118, 23.568], [2.191, 4.609, 21.791], [1.493, 1.899, 15.284], [0.439, 3.494, 22.089], [7.364, 5.908, 19.374], [5.754, 1.931, 19.506], [9.05, 8.419, 17.856], [5.687, 2.08, 21.607], [3.936, 7.378, 23.538], [2.233, 5.597, 18.136], [0.359, 8.437, 19.876], [7.463, 3.182, 19.972], [2.193, 9.865, 21.779], [5.719, 7.083, 19.465], [5.764, 3.24, 17.936], [7.439, 4.939, 23.612], [0.747, 4.778, 16.154], [3.935, 4.936, 23.614], [0.442, 8.748, 22.06], [5.687, 6.087, 23.177], [9.187, 4.606, 21.797], [7.528, 10.298, 16.224], [3.944, 10.174, 23.598], [9.191, 0.824, 23.185], [0.297, 9.647, 18.138], [5.686, 4.606, 21.801], [0.441, 4.939, 23.606], [7.441, 8.745, 22.064], [3.954, 4.549, 18.353], [0.438, 7.378, 23.531], [5.684, 7.334, 21.585], [3.928, 3.248, 19.918], [9.117, 7.04, 19.428], [5.696, 9.863, 21.782], [2.191, 7.338, 21.581], [0.68, 0.641, 19.484], [2.208, 8.588, 18.013], [7.436, 2.12, 23.569], [0.443, 10.176, 23.598], [0.44, 2.12, 23.558], [9.129, 1.974, 19.502], [3.943, 8.746, 22.061], [7.436, 7.379, 23.54], [7.484, 4.705, 17.525], [3.975, 8.495, 19.886], [5.628, 11.036, 17.906], [9.23, 3.205, 17.885], [9.183, 7.335, 21.582], [7.445, 10.175, 23.603], [5.453, 5.734, 17.712], [4.008, 5.949, 19.793], [9.177, 10.997, 18.124], [2.19, 6.087, 23.17], [0.736, 7.48, 15.599], [7.436, 3.492, 22.094], [0.484, 3.212, 19.898], [7.424, 9.847, 18.208], [9.188, 6.086, 23.172], [9.265, 5.725, 17.83], [7.412, 8.445, 19.907], [5.694, 0.824, 23.186], [2.194, 2.082, 21.606], [0.371, 4.565, 18.178], [9.191, 9.864, 21.78], [2.194, 0.824, 23.183], [5.44, 5.259, 14.155], [2.22, 1.814, 19.562], [3.998, 9.705, 18.191], [3.883, 0.672, 19.652], [5.531, 0.562, 13.912], [6.032, 1.63, 15.944], [7.402, 6.101, 16.004], [5.2, 6.967, 15.804], [7.528, 3.362, 15.746], [7.369, 0.711, 19.729], [5.683, 1.727, 11.628], [10.136, 1.644, 12.182], [8.9, 8.456, 15.358], [10.567, 9.914, 16.198], [7.711, 4.893, 14.078], [1.355, 5.679, 13.853], [1.949, 9.526, 14.905], [0.386, 5.97, 19.706], [5.672, 8.411, 17.88], [4.322, 9.386, 15.685], [9.536, 1.533, 15.773], [2.842, 3.735, 14.018]]}, "notes_on_the_results": {"known_limit": "Where our DFT code holds a lanthanide's 4f shell in the core, it uses pslibrary's PAW files with an added f projector. That projector was set by agreement with VASP, so a repeat in VASP isn't wholly independent. "}, "run_times": ["melt and quench of 2 cells with the learned potential PET-MAD, 64 runs (162 atoms): 2,085 to 5,682 s each on 4 vCPUs (AMD EPYC, Intel Xeon).", "r²SCAN relaxation in our DFT code, 128 runs (162 atoms): 158 to 825 s each on 16 vCPUs (AMD EPYC, Intel Xeon).", "HSE06 single point in our DFT code, 4 runs (162 atoms): 717 to 1,024 s each on 16 vCPUs (Intel Xeon)."]}